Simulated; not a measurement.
{"formula": "MgPdF6", "space_group": "P-31c", "property": "band gap under pressure", "method": {"name": "r²SCAN, from cells of slightly less and more volume with the shape and atoms relaxed, at 0 K", "program": "dft", "known_error": "In our tests of r²SCAN on nine mostly stiff crystals without moments, the gap's dE/d ln V was on average 1.0 eV from the measured one and its dE/dP 7 meV per GPa, though a soft crystal's error per GPa can be many times that."}, "notes": ["The remaining notes are on the crystal's structure and ground state.", "In our tests on compounds of Rh, Ir, Pd, Pt or Au with oxygen or a halogen, the gap in r²SCAN was typically 30 to 50% narrower than HSE06's, which may itself be too wide."], "caution": "The crystal's structure or ground state is in some doubt; see the notes after the results.", "structure": {"cell": {"a": 4.864, "c": 9.17}, "sites": [["Mg", "2c", "1/3", "2/3", 0.25], ["Pd", "2b", 0, 0, 0], ["F", "12i", 0.0121, 0.3259, 0.1217]], "relaxed_in": "r²SCAN", "starting_structure": "a calculated one from the Alexandria database"}, "values": {"gap_slope_with_pressure_meV_per_GPa": 23.0, "gap_slope_with_log_volume_eV": -1.11, "least_direct_gap_slope_with_log_volume_eV": -1.11, "hydrostatic_bulk_modulus_GPa": 48.4}, "ground_state": {"method": "r²SCAN", "program": "dft", "energy_above_hull_meV_per_atom": 8, "band_gap_eV": 2.32, "magnetic_order": "none"}, "notes_on_the_results": {"notes": ["With 2% less and more volume (steps of 0.02 in ln V), and the shape and atoms relaxed, the pressure changes by +1.03 and −0.90 GPa, which is a bulk modulus of 48.4 GPa. Each 1% of volume changes a by 0.43% and c by 0.15%.", "The r²SCAN gap changes by +22 meV when squeezed and by −22 meV when stretched, so dE/d ln V is −1.11 eV and dE/dP is 23.0 meV per GPa.", "The gap stays direct, so the least direct gap has nearly the same slope.", "The remaining notes are on the crystal's structure and ground state.", "The crystal lies 8 meV per atom above another structure of this formula, a measured one (COD 1537398) in space group R-3."]}, "run_times": {"this_property": ["r²SCAN relaxation in a fixed cell, 5 runs (16 atoms, 256 k-points): from 6 s (1 step) to 17 s (4 steps) on 16 vCPUs (Intel Xeon), summing to 54 s.", "r²SCAN single point with band energies, 3 runs (16 atoms, 75 k-points, bands at 24 k-points): 11 to 14 s each on 4 vCPUs (Intel Xeon), summing to 39 s.", "Together these used 17 vCPU-minutes."]}}